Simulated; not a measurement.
{"formula": "Fe3Pt2", "space_group": "P4/mmm", "property": "electric field gradients and quadrupole couplings", "method": {"name": "r²SCAN", "program": "dft", "known_error": "These runs use the DFT code's usual PAW data, as the ground state did."}, "notes": ["The gradients are for atoms at rest. Vzz is the tensor's principal value of largest size. A site's number counts its element's sites in the structure's order.", "Spin–orbit coupling is left out, which can move the gradients at and beside Pt. In our tests it moved some heavy elements' by next to nothing, and Bi's in Bi₂Se₃ by over half.", "The gradients are those of the magnetic state, whose order, uneven filling of the orbitals or slight distortion can give a site a gradient or an asymmetry that the structure's symmetry forbids. Where it makes a site's atoms differ, the largest is given.", "The remaining notes are on the crystal's structure and ground state.", "r²SCAN puts the magnetic metals Cr, Fe and Co too low in energy beside many of their compounds, so one that has been made can seem unstable, most of all where that element is among its competing phases.", "r²SCAN can give a metal moments that are too large, or that the real one lacks, and can choose the wrong order."], "caution": "Some of these results are doubtful; see the notes after them.", "structure": {"cell": {"a": 2.762, "c": 17.739}, "sites": [["Fe", "1a", 0, 0, 0], ["Fe", "1d", 0.5, 0.5, 0.5], ["Fe", "2g", 0, 0, 0.2076], ["Fe", "2g", 0, 0, 0.4126], ["Pt", "2h", 0.5, 0.5, 0.1032], ["Pt", "2h", 0.5, 0.5, 0.3131]], "relaxed_in": "r²SCAN", "starting_structure": "a guess, made by putting other elements into another crystal's structure, and relaxing or resizing it with learned potentials"}, "values": {"sites": {"Fe1": {"Vzz_1e21_V_per_m2": 2.57, "asymmetry": 0.0}, "Fe2": {"Vzz_1e21_V_per_m2": 1.37, "asymmetry": 0.0}, "Fe3": {"Vzz_1e21_V_per_m2": 2.66, "asymmetry": 0.0}, "Fe4": {"Vzz_1e21_V_per_m2": 0.16, "asymmetry": 0.0}, "Pt1": {"Vzz_1e21_V_per_m2": 6.09, "asymmetry": 0.0, "Vzz_axis": "along c"}, "Pt2": {"Vzz_1e21_V_per_m2": 7.46, "asymmetry": 0.0, "Vzz_axis": "along c"}}}, "ground_state": {"method": "r²SCAN", "program": "dft", "energy_above_hull_meV_per_atom": 16, "magnetic_order": "ferromagnetic"}, "notes_on_the_results": {"notes": ["By Löwdin's projections in the DFT code, Pt1's d orbitals hold 9.07 electrons, and dxy + dx²−y² − (dxz + dyz)/2 − dz² is −0.06, with z along the axis of Vzz; Pt2's d orbitals hold 9.06 electrons, and dxy + dx²−y² − (dxz + dyz)/2 − dz² is −0.04, with z along the axis of Vzz. These counts move charge from anions to cations, so they compare only between sites with like neighbours, and to about 0.03 electron. A positive imbalance makes Vzz more positive, but uneven p orbitals, which aren't counted, often outweigh it.", "The gradient at Pt1 and Pt2 is what is left of large parts that cancel.", "At Fe1, Fe2, Fe3 and Fe4, a coarser mesh of k-points may change the gradient by up to a quarter, or by 0.04 × 10²¹ V/m² where it is small.", "We haven't compared a gradient at Pt1 and Pt2 with measurement, so the known error doesn't cover it."]}, "run_times": {"this_property": ["r²SCAN single point with electric field gradients (10 atoms, 2,904 k-points, spin-polarised): 37 s on 16 vCPUs (AMD EPYC).", "r²SCAN single point with electric field gradients on a coarser k-mesh as a check (10 atoms, 1,536 k-points, spin-polarised): 1.8 min on 4 vCPUs (Intel Xeon).", "r²SCAN single point (10 atoms, 676 k-points, spin-polarised): 32 s on 16 vCPUs (AMD EPYC).", "Together these used 26 vCPU-minutes."]}}